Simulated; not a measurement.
{"formula": "V2W3Al", "space_group": "C2/m", "property": "plasma frequency and Fermi velocity", "method": {"name": "r²SCAN", "program": "The DFT code and BoltzTraP2 26.3.1", "known_error": "In our tests on 28 metals, its plasma frequencies missed the measured ones by 13% in the median and were mostly too high, most of all in the magnets Fe and FeSn, at 1.7 and 2.6 times the measured."}, "notes": ["BoltzTraP2 interpolated the bands from 2248 irreducible k-points. The sums over the Fermi surface are at 300 K, without spin–orbit coupling. The plasma frequency is Drude's, unscreened. All electrons are taken to have one mean free path λ, which isn't calculated. Correlations that make electrons heavier are left out."], "structure": {"cell": {"a": 13.088, "b": 4.395, "c": 7.597, "beta": 125.14}, "sites": [["V", "4i", 0.0357, 0, 0.2029], ["V", "4i", 0.207, 0, 0.0331], ["W", "4i", 0.1232, 0, 0.6266], ["W", "4i", 0.2871, 0, 0.4457], ["W", "4i", 0.4587, 0, 0.2864], ["Al", "4i", 0.3728, 0, 0.8685]], "relaxed_in": "r²SCAN", "starting_structure": "a calculated one from the Alexandria database"}, "values": {"plasma_frequency_eV": 2.64, "rms_fermi_velocity_1e5_m_per_s": 2.36, "resistivity_times_mean_free_path_1e-16_ohm_m2": 18.3, "lowest_plasma_frequency_eV": 2.29, "highest_plasma_frequency_eV": 2.99, "resistivity_times_mean_free_path_along_best_axis_1e-16_ohm_m2": 15.5, "resistivity_times_mean_free_path_along_worst_axis_1e-16_ohm_m2": 22.6}, "ground_state": {"method": "r²SCAN", "program": "dft", "energy_above_hull_meV_per_atom": 100, "magnetic_order": "none"}, "notes_on_the_results": {"notes": ["The plasma frequency is 2.99 eV along b, 2.58 at 13° from a and 2.29 at 13° from the normal to the ab plane, with a root mean square of 2.64. On their own k-mesh, these sums have 0.71 states per eV and atom at the Fermi level.", "The resistivity times λ is 15.5 × 10⁻¹⁶ Ω m² along b, 18.1 at 10° from a and 22.6 at 10° from the normal to the ab plane, with a harmonic mean of 18.3."]}, "run_times": {"this_property": ["r²SCAN single point with band energies, 8 runs (12 atoms, 270 k-points): from 12 s (bands at 119 k-points) to 78 s (bands at 1,124 k-points) on 16 vCPUs (Intel Xeon), summing to 4.7 min.", "BoltzTraP2, band interpolation and Boltzmann transport, 4 runs (12 atoms, 8 bands): from 5 s (119 irreducible k-points) to 22 s (2,248 irreducible k-points) on 4 vCPUs (AMD EPYC), summing to 38 s.", "Together these used 77 vCPU-minutes."]}}